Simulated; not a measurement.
{"formula": "CaV3O7", "space_group": "Pnma", "property": "vacancy", "of": {"defect": "Ca vacancy", "charge": 0}, "method": {"name": "r²SCAN+U (U = 1 eV on V) supercell, relaxed in a fixed cell", "program": "dft"}, "notes": ["It is in an antiferromagnetic supercell of 88 atoms that repeats every 10.5 Å.", "In the compound the chemical potential of Ca is at most its element's, and wherever it is lower, the vacancy costs less by as much.", "Only the neutral defect was calculated, though in a crystal with a gap a charged one may cost less.", "The remaining notes are on the crystal's structure and ground state.", "r²SCAN+U can choose the wrong magnetic order, or give one to a crystal that really has none.", "A U can give moments to a compound with one d electron that really has none, as it does the metal SrVO₃, and VO₂, whose ions really pair."], "caution": "The crystal's structure or ground state is in some doubt; see the notes after the results.", "structure": {"cell": {"a": 10.517, "b": 10.344, "c": 5.275}, "sites": [["Ca", "4c", 0.0818, 0.25, 0.1933], ["V", "4c", 0.2893, 0.25, 0.7026], ["V", "8d", 0.1865, 0.5214, 0.7113], ["O", "4c", 0.4433, 0.25, 0.6872], ["O", "8d", 0.0401, 0.5683, 0.7298], ["O", "8d", 0.22, 0.1198, 0.4698], ["O", "8d", 0.226, 0.12, 0.9454]], "relaxed_in": "r²SCAN+U (U = 1 eV on V)", "starting_structure": "a measured one from the Crystallography Open Database"}, "values": {"formation_energy_with_its_atom_put_in_its_element_eV": 7.45, "element_as": "fcc Ca (space group Fm-3m)", "change_of_net_moment_muB": 2.0}, "ground_state": {"method": "r²SCAN+U", "program": "dft", "energy_above_hull_meV_per_atom": 1, "magnetic_order": "antiferromagnetic", "kind_of_order_is_decided_in_this_method": false}, "notes_on_the_results": {"notes": ["Relaxing moves the nearest atoms: 7 O by 0.07 to 0.39 Å outwards. The only distance that shortens by 0.4 Å or more, to under 3.6 Å, is Ca–O, from 3.58 to 2.99 Å.", "The crystal's gap in r²SCAN+U is 2.32 eV, and the vacancy leaves 1.0 electrons in it, about 0.4 eV above the valence band, and 4.0 empty states in it, about 0.9 eV above the valence band, and 8.0 empty states in it, about 1.9 eV above the valence band. Further filled levels lie up to about 0.2 eV above the valence band.", "If Ca's charge in the crystal is +2, as was assumed, its vacancy leaves two holes. A U can hold them on single atoms, so relaxations were started with them on chosen atoms, and with none chosen. In the lowest, they go mainly to 2 V at 3.4 Å from the empty site. The moment within those atoms' spheres is 0.0 μB, against 0.7 in the crystal. Of the three starts, one ended in that state. The start on 1 V at 3.4 Å and 1 V at 3.5 Å ended with them on 1 V at 3.4 Å and 1 V at 3.5 Å, 0.21 eV higher. The start on 1 V at 3.4 Å and 1 V at 4.4 Å ended with them on 1 V at 3.4 Å and 1 V at 4.4 Å, 0.34 eV higher, and with a net moment of 0.0 μB in the cell against the lowest's 2.0. No start put a lone hole on a single anion. Other placements may be lower.", "A learned potential (PET-OMat) gave DFT its first guess. It also pushed the atoms around this vacancy to look for other minima, and the lowest that it reached in that way led DFT to the same energy as another starting structure. Two further starting structures for DFT had a new bond between two of the vacancy's anions. Those gave no clearly lower form.", "The remaining notes are on the crystal's structure and ground state.", "The magnetic order is undecided, since the lowest states are too close to rank with confidence."]}, "run_times": {"this_property": ["The learned potential PET-OMat, relaxations of a supercell with a vacancy (87 atoms, 1 defect position): 2.6 min on 16 vCPUs (AMD EPYC).", "r²SCAN+U relaxation in a fixed cell, 13 runs (4 k-points, spin-polarised): from 89 s (88 atoms, 5 steps) to 4.9 min (87 atoms, 14 steps) on 16 vCPUs (AMD EPYC), summing to 42 min.", "r²SCAN+U single point (44 atoms, 8 k-points, spin-polarised): 32 s on 4 vCPUs (AMD EPYC).", "r²SCAN+U single point, 3 runs (spin-polarised): from 34 s (44 atoms, 54 k-points) to 2.8 min (87 atoms, 3×3×3 k-mesh) on 16 vCPUs (AMD EPYC), summing to 5.8 min.", "Together these used 14 vCPU-hours.", "Its runs, timed or not, include those on the perfect crystal, but not any shared ones behind its element's energy."]}}